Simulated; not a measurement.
{"formula": "CuMgInTe3", "space_group": "Cm", "property": "Seebeck coefficient against doping and temperature", "of": {"carriers": "holes"}, "method": {"name": "Boltzmann equation at a constant relaxation time, on r²SCAN's bands with spin–orbit coupling and without rVV10", "program": "The DFT code and BoltzTraP2 26.3.1", "known_error": "In our tests on 18 doped crystals with gaps under 1 eV in r²SCAN, it missed 76 measured coefficients by 24 μV/K in the median, and nine in ten by under 100."}, "notes": ["BoltzTraP2 interpolated the bands from 470 k-points that symmetry leaves distinct, and misses further points near the edges by about 1 meV.", "Each mass is that of one parabolic band with as many holes and the same conductivity or Seebeck coefficient. Those are of the holes alone, and count the undoped crystal's own among them.", "The values without an axis are for grains of all orientations side by side. In so low a symmetry the axes are the conductivity's principal ones, which are found anew at each doping and temperature.", "While one sign of carrier conducts, the coefficient depends on how the relaxation time changes with energy, and not on its length. The second set of values has scattering in proportion to the density of states, which in doped crystals missed measurements by more, nearly always falling short, and sometimes had the wrong sign.", "Doping only moves the Fermi level in the static crystal's bands, which is crude at 10²¹ per cm³. Phonon drag and polarons are left out, and whether the crystal can be so doped or so heated isn't calculated.", "The remaining notes are on the crystal's structure and ground state.", "r²SCAN+rVV10 puts Cu's and Ag's filled d levels too high, so such a compound's gap is typically 0.6 to 1.1 eV too narrow, and can close.", "With spin–orbit coupling a gap in r²SCAN+rVV10 is usually too narrow, so it needn't be nearer the real one than the gap without."], "caution": "Some of these results are doubtful; see the notes after them.", "values": {"net_doping_per_cm3": [1e+18, 1e+19, 1e+20, 1e+21], "seebeck_coefficient_microvolt_per_K": {"300 K": [440, 254, 124, 35], "600 K": [580, 385, 209, 71], "900 K": [340, 449, 264, 104]}, "seebeck_coefficient_with_scattering_by_density_of_states_microvolt_per_K": {"300 K": [341, 158, 45, 13], "600 K": [465, 276, 115, 27], "900 K": [-211, 323, 172, 44]}, "seebeck_coefficient_by_axis_microvolt_per_K": {"best conducting": {"300 K": [437, 250, 121, 33], "600 K": [576, 382, 207, 68], "900 K": [404, 447, 261, 101]}, "second": {"300 K": [442, 258, 128, 36], "600 K": [582, 388, 210, 69], "900 K": [306, 447, 262, 99]}, "third": {"300 K": [460, 273, 133, 45], "600 K": [594, 400, 220, 90], "900 K": [120, 463, 284, 133]}}, "conductivity_over_relaxation_time_1e18_per_ohm_m_s": {"300 K": [0.055, 0.52, 4.2, 31], "600 K": [0.042, 0.41, 3.8, 29], "900 K": [0.051, 0.36, 3.4, 27]}, "conductivity_over_relaxation_time_by_axis_1e18_per_ohm_m_s": {"best conducting": {"300 K": [0.11, 1.0, 8.1, 58], "600 K": [0.082, 0.8, 7.3, 54], "900 K": [0.091, 0.68, 6.5, 50]}, "second": {"300 K": [0.042, 0.39, 3.3, 24], "600 K": [0.033, 0.32, 3.0, 23], "900 K": [0.041, 0.28, 2.7, 21]}, "third": {"300 K": [0.013, 0.13, 1.2, 9.7], "600 K": [0.012, 0.12, 1.1, 9.7], "900 K": [0.02, 0.11, 1.1, 9.6]}}, "undoped_seebeck_coefficient_microvolt_per_K": {"600 K": -387, "900 K": -258}, "undoped_seebeck_coefficient_with_scattering_by_density_of_states_microvolt_per_K": {"600 K": -621, "900 K": -409}, "undoped_seebeck_coefficient_by_axis_microvolt_per_K": {"best conducting": {"600 K": -239, "900 K": -180}, "second": {"600 K": -450, "900 K": -288}, "third": {"600 K": -610, "900 K": -410}}, "undoped_conductivity_over_relaxation_time_1e18_per_ohm_m_s": {"600 K": 0.0019, "900 K": 0.048}, "undoped_conductivity_over_relaxation_time_by_axis_1e18_per_ohm_m_s": {"best conducting": {"600 K": 0.0027, "900 K": 0.073}, "second": {"600 K": 0.0018, "900 K": 0.042}, "third": {"600 K": 0.0013, "900 K": 0.029}}, "undoped_carriers_of_each_sign_per_cm3": {"600 K": 1.1e+16, "900 K": 3.6e+17}, "fermi_level_below_the_valence_band_top_eV": {"300 K": [-0.06, 0.0, 0.09, 0.3], "600 K": [-0.2, -0.08, 0.05, 0.28], "900 K": [-0.37, -0.19, 0.0, 0.26]}, "conductivity_mass_in_electron_masses": {"300 K": [0.51, 0.54, 0.67, 0.92], "600 K": [0.67, 0.68, 0.74, 0.97], "900 K": [0.79, 0.79, 0.83, 1.1]}, "seebeck_mass_in_electron_masses": {"300 K": [0.66, 0.7, 1.0, 1.2], "600 K": [0.98, 1.0, 1.1, 1.2], "900 K": [1.1, 1.1, 1.2, 1.3]}, "highest_power_factor_over_relaxation_time_1e10_W_per_m_K2_s": {"300 K": 7.6, "600 K": 20, "900 K": 32}, "doping_at_that_power_factor_per_cm3": {"300 K": 3e+20, "600 K": 3e+20, "900 K": 5e+20}, "seebeck_coefficient_at_that_power_factor_microvolt_per_K": {"300 K": 89, "600 K": 137, "900 K": 152}, "with_a_coefficient_of_at_least_100_microvolt_per_K": {"highest_power_factor_over_relaxation_time_1e10_W_per_m_K2_s": {"300 K": 7.4}, "doping_at_that_power_factor_per_cm3": {"300 K": 2e+20}, "seebeck_coefficient_at_that_power_factor_microvolt_per_K": {"300 K": 101}}, "gap_of_these_bands_eV": 0.77}, "structure": {"cell": {"a": 14.748, "b": 4.443, "c": 6.277, "beta": 115.18}, "sites": [["Cu", "2a", 0, 0, 0], ["Mg", "2a", 0.3384, 0, 0.3245], ["In", "2a", 0.6631, 0, 0.6373], ["Te", "2a", 0.1572, 0, 0.9131], ["Te", "2a", 0.4985, 0, 0.2042], ["Te", "2a", 0.8448, 0, 0.5957]], "relaxed_in": "r²SCAN+rVV10", "starting_structure": "a calculated one, made by putting other elements into a structure from the Materials Project or the Crystallography Open Database and relaxing it with the learned potential PET-OMat"}, "ground_state": {"method": "r²SCAN+rVV10", "program": "dft", "energy_above_hull_meV_per_atom": 27, "magnetic_order": "none"}, "notes_on_the_results": {"notes": ["The undoped crystal's own electrons and holes change the coefficient by 10 μV/K or more up to 10¹⁸ per cm³ at 900 K, and the second set's often at heavier doping and lower temperature too. Those values hang on the gap, and on giving electrons and holes the same relaxation time. r²SCAN usually makes a gap too narrow. HSE06 gives these bands a gap of 1.24 eV.", "The bands have a gap of 0.77 eV, against a gap of 0.88 eV without spin–orbit coupling.", "Within 0.3 eV of their top, the valence bands have maxima at Γ (one valley) and at Γ (one valley, 0.10 eV lower).", "The undoped values hang on the gap, and the coefficient above all on the assumption that electrons and holes have the same relaxation time. At 600 K they hold only for a perfect crystal, since a real one's defects can outnumber so few carriers. At 300 K the gap is too wide for the sums to give them.", "The highest power factor is sought among the dopings of 10¹⁷ to 10²¹ per cm³ that give the coefficient the carriers' own sign, and leave the Fermi level within 0.5 eV of the gap. At 300 K its coefficient is under 100 μV/K in size, so the carriers' own conduction of heat would leave a poor thermoelectric."]}, "run_times": {"this_property": ["r²SCAN single point, 2 runs (6 atoms): 12 s (48 k-points) and 22 s (192 k-points) on 4 vCPUs (AMD EPYC).", "r²SCAN single point with band energies, 2 runs (6 atoms, 135 k-points): 18 s (bands at 22 k-points) and 35 s (bands at 164 k-points) on 4 vCPUs (AMD EPYC).", "r²SCAN+SOC single point with band energies, 4 runs (6 atoms, 120 k-points): from 20 s (bands at 43 k-points) to 69 s (bands at 245 k-points) on 16 vCPUs (AMD EPYC), summing to 2.7 min.", "BoltzTraP2, band interpolation and Boltzmann transport (6 atoms, 10 bands, 470 irreducible k-points): 19 s on 4 vCPUs (AMD EPYC).", "BoltzTraP2, band interpolation and search for valleys (6 atoms, 10 bands, 470 irreducible k-points): 15 s on 4 vCPUs (AMD EPYC).", "Together these used 51 vCPU-minutes."]}}